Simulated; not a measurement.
{"series": "CH2CCHCCH* → CH2CCHCC* + H*, on the clean faces of conductors", "what_changes": "the face", "about": "These values are gathered from the members' own records, and the series may have further members that aren't given here. A pair of members is compared in the methods that have both. The methods disagree on it if two put it in opposite orders, each by more than any stated margin, and it's otherwise too close to tell if one is within that margin. Signs are counted likewise. A percentage is null where the mean size is within the margin. Agreement between methods doesn't show that they're right.", "quantities": [{"quantity": "the reaction's energy, in eV", "methods_and_checks": ["Plane-wave PAW DFT. rev-vdW-DF2 made the structures and vibrations, from starts that learned potentials proposed, and r²SCAN+rVV10, optB88-vdW and RPBE are single points on those structures. optB88-vdW is close kin to rev-vdW-DF2, so their agreement shows little, and RPBE has no dispersion, so it binds large fragments too weakly. A star marks what is adsorbed. Each fragment is alone in its cell on a clean face, where a film that grows is crowded and rough. Energies are electronic, with no zero-point energy unless they say so. Against 9 binding energies of H, O and small molecules on Ru, Rh and Ir, derived from measurements, the mean absolute error was 0.33 eV (29% of the mean size) in rev-vdW-DF2, 0.49 (43%) in r²SCAN+rVV10, 0.33 (29%) in optB88-vdW and 0.29 (25%) in RPBE. In rev-vdW-DF2, all of them were too strong. RPBE's error is mostly that of NH₃ and two alkanes, which it binds too weakly or not at all. In rev-vdW-DF2, 7 differences between them of over 0.2 eV (0.61 on average) were 25% off, and 100% had the right sign. So rev-vdW-DF2 missed our pass mark (0.2 eV and 25%, with differences under 50% off and 85% right in sign). Trends between faces are barely tested. No measured case had a halogen, a precursor or a large ligand, or was on Mo or a compound."], "members": [{"member": "NiAl(100)", "rev-vdW-DF2": 0.42, "r²SCAN+rVV10": 0.37, "optB88-vdW": 0.39, "RPBE": 0.55}, {"member": "NiAl(110)", "rev-vdW-DF2": 0.18, "r²SCAN+rVV10": 0.12, "optB88-vdW": 0.19, "RPBE": 0.28}, {"member": "RhAl(110)", "rev-vdW-DF2": 0.51, "r²SCAN+rVV10": 0.54, "optB88-vdW": 0.49, "RPBE": 0.56}, {"member": "ScSi(010)", "rev-vdW-DF2": 0.5, "r²SCAN+rVV10": 0.47, "optB88-vdW": 0.4, "RPBE": 0.42}, {"member": "η₂-CuAl(001)", "rev-vdW-DF2": 0.19, "r²SCAN+rVV10": 0.15, "optB88-vdW": 0.14, "RPBE": 0.13}], "agreement": {"margin": 0.05, "all methods but RPBE": {"on_each_member's_sign": {"agree": 5, "disagree": 0}, "on_each_pair's_order": {"agree": 7, "disagree": 0, "too_close_to_tell": 3}}, "all methods": {"on_each_member's_sign": {"agree": 5, "disagree": 0}, "on_each_pair's_order": {"agree": 6, "disagree": 1, "too_close_to_tell": 3}}, "r²SCAN+rVV10 against rev-vdW-DF2": {"on_each_member's_sign": {"agree": 5, "disagree": 0}, "on_each_pair's_order": {"agree": 8, "disagree": 0, "too_close_to_tell": 2}, "mean_difference": -0.03, "mean_absolute_difference_as_percent_of_the_mean_size": 11.7, "mean_absolute_difference_in_changes_between_members_as_percent_of_their_mean_size": 20.6}, "optB88-vdW against rev-vdW-DF2": {"on_each_member's_sign": {"agree": 5, "disagree": 0}, "on_each_pair's_order": {"agree": 7, "disagree": 0, "too_close_to_tell": 3}, "mean_difference": -0.038, "mean_absolute_difference_as_percent_of_the_mean_size": 11.7, "mean_absolute_difference_in_changes_between_members_as_percent_of_their_mean_size": 25.8}, "RPBE against rev-vdW-DF2": {"on_each_member's_sign": {"agree": 5, "disagree": 0}, "on_each_pair's_order": {"agree": 6, "disagree": 1, "too_close_to_tell": 3}, "mean_difference": 0.028, "mean_absolute_difference_as_percent_of_the_mean_size": 23.3, "mean_absolute_difference_in_changes_between_members_as_percent_of_their_mean_size": 59.8}}}, {"quantity": "the barrier, as the rise from the reactants to the highest of them, the top and the products, in eV", "methods_and_checks": ["Plane-wave PAW DFT. rev-vdW-DF2 made the structures and vibrations, from starts that learned potentials proposed, and r²SCAN+rVV10, optB88-vdW and RPBE are single points on those structures. optB88-vdW is close kin to rev-vdW-DF2, so their agreement shows little, and RPBE has no dispersion, so it binds large fragments too weakly. A star marks what is adsorbed. Each fragment is alone in its cell on a clean face, where a film that grows is crowded and rough. Energies are electronic, with no zero-point energy unless they say so. Against 15 barriers of small molecules on Ru, Rh, Ir and NiAl, derived from measurements (three are those of functionals that match molecular beams, one of them RPBE), the mean absolute error was 0.41 eV (46% of the mean size) in rev-vdW-DF2, 0.50 (55%) in r²SCAN+rVV10, 0.35 (39%) in optB88-vdW and 0.16 (18%) in RPBE. On average rev-vdW-DF2 put the 7 from the gas 0.56 eV (77%) too low, the 5 splittings on the surface 0.29 eV (31%) too low and the 3 recombinations 0.28 eV (22%) too high. In rev-vdW-DF2, 29 differences between them of over 0.2 eV (0.87 on average) were 58% off, and 86% had the right sign. So rev-vdW-DF2 missed our pass mark (0.2 eV and 25%, with differences under 50% off and 85% right in sign). RPBE met it. Trends between faces are barely tested. No measured case had a halogen, a precursor or a large ligand, or was on Mo or a silicide."], "members": [{"member": "NiAl(100)", "rev-vdW-DF2": 1.34, "r²SCAN+rVV10": 1.32, "optB88-vdW": 1.33, "RPBE": 1.45}, {"member": "NiAl(110)", "rev-vdW-DF2": 0.92, "r²SCAN+rVV10": 0.95, "optB88-vdW": 0.94, "RPBE": 1.03}, {"member": "RhAl(110)", "rev-vdW-DF2": 1.17, "r²SCAN+rVV10": 1.25, "optB88-vdW": 1.15, "RPBE": 1.21}, {"member": "ScSi(010)", "rev-vdW-DF2": 1.52, "r²SCAN+rVV10": 1.61, "optB88-vdW": 1.48, "RPBE": 1.51}, {"member": "η₂-CuAl(001)", "rev-vdW-DF2": 1.0, "r²SCAN+rVV10": 0.94, "optB88-vdW": 1.06, "RPBE": 1.05}], "agreement": {"margin": 0.05, "all methods but RPBE": {"on_each_member's_sign": {"agree": 5, "disagree": 0}, "on_each_pair's_order": {"agree": 9, "disagree": 0, "too_close_to_tell": 1}}, "all methods": {"on_each_member's_sign": {"agree": 5, "disagree": 0}, "on_each_pair's_order": {"agree": 9, "disagree": 0, "too_close_to_tell": 1}}, "r²SCAN+rVV10 against rev-vdW-DF2": {"on_each_member's_sign": {"agree": 5, "disagree": 0}, "on_each_pair's_order": {"agree": 9, "disagree": 0, "too_close_to_tell": 1}, "mean_difference": 0.024, "mean_absolute_difference_as_percent_of_the_mean_size": 4.7, "mean_absolute_difference_in_changes_between_members_as_percent_of_their_mean_size": 26.0}, "optB88-vdW against rev-vdW-DF2": {"on_each_member's_sign": {"agree": 5, "disagree": 0}, "on_each_pair's_order": {"agree": 10, "disagree": 0}, "mean_difference": 0.002, "mean_absolute_difference_as_percent_of_the_mean_size": 2.5, "mean_absolute_difference_in_changes_between_members_as_percent_of_their_mean_size": 15.6}, "RPBE against rev-vdW-DF2": {"on_each_member's_sign": {"agree": 5, "disagree": 0}, "on_each_pair's_order": {"agree": 9, "disagree": 0, "too_close_to_tell": 1}, "mean_difference": 0.06, "mean_absolute_difference_as_percent_of_the_mean_size": 5.4, "mean_absolute_difference_in_changes_between_members_as_percent_of_their_mean_size": 20.1}}}]}